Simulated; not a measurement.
{"formula": "CdP4", "space_group": "P2_1/c", "property": "an insulator's quasiparticle gap, as photoemission measures it", "method": {"name": "G₀W₀, starting from the crystal as relaxed in r²SCAN", "program": "dft", "settings": {"start": "PBE"}, "as_run": ["G₀W₀ from PBE, by the DFT code, on the structure that r²SCAN relaxed in the DFT code, with the screening's full dependence on frequency and without spin–orbit coupling or phonons."], "by_quantity": ["band gap, least direct gap: G₀W₀ from PBE"], "in_general": "One step of many-body perturbation theory corrects a starting functional's band edges for screened exchange and correlation. Excitons, phonons and spin–orbit coupling, which usually lower absorption edges, are left out. Started from r²SCAN it averaged 0.1 eV above 24 simple solids' measured gaps, and started from HSE06 0.3, scattering by 0.2. From r²SCAN, shallow filled d levels left gaps too narrow, by 1.4 eV in CuCl and 0.5 in ZnO, probably partly because our basis is incomplete. The DFT code calculates the quasiparticle levels. Our own scripts extrapolate them in plane waves and k-points, interpolate the corrections onto the crystal's denser bands, and for heavy atoms may estimate spin–orbit coupling from its effect in r²SCAN.", "caveats": ["One step of GW depends on its start. From PBE it usually leaves gaps too narrow, most with shallow filled d levels, or where it more than doubles PBE's gap."]}, "notes": ["G₀W₀ from PBE, by the DFT code, on the structure that r²SCAN relaxed in the DFT code, with the screening's full dependence on frequency and without spin–orbit coupling or phonons."], "caution": "Some of these results are doubtful; see the notes after them.", "structure": {"cell": {"a": 5.29, "b": 5.176, "c": 7.662, "beta": 99.48}, "sites": [["Cd", "2a", 0, 0, 0], ["P", "4e", 0.2622, 0.2104, 0.7517], ["P", "4e", 0.3995, 0.602, 0.1002]], "relaxed_in": "r²SCAN", "starting_structure": "a measured one from the Crystallography Open Database"}, "values": {"band_gap_by_G₀W₀_from_PBE_in_eV": 0.93, "least_direct_gap_by_G₀W₀_from_PBE_in_eV": 1.08, "excess_of_the_least_direct_gap_over_the_band_gap_by_G₀W₀_from_PBE_in_eV": 0.15}, "notes_on_the_results": {"notes": ["Band gap by G₀W₀: 0.93 eV, indirect, from Γ to a point near k = (0.11, 0, −0.18). At their nearest, the two edges' k-points lie 0.18 Å⁻¹ apart. The least direct gap is 1.08 eV, at a point near k = (0.04, 0, −0.04). Here k is in the reciprocal axes of the conventional cell.", "In PBE, G₀W₀'s two edge states lie 0.45 eV apart. With bare exact exchange in place of PBE's exchange and correlation they would lie 5.3 eV apart, so screening takes back 4.4 eV. The quasiparticles' weights Z are 0.75 at the top and 0.77 at the bottom.", "Convergence: 72 k-points, with the screening and the empty bands cut off at 100 eV, give an unconverged 0.82 eV. Extrapolating the mesh, from 36 and 72 points, changes that by +0.01 eV. Extrapolating the basis, by runs with harder PAW files and cutoffs of up to 260 eV on a coarser mesh, and by a remainder that is fitted to higher cutoffs in small cells, changes it by +0.11 eV. An edge lies between the mesh's points, where the correction is interpolated. The numerical error is about ±0.06 eV, mostly from the basis.", "Spin–orbit coupling changes r²SCAN's gap by under 0.02 eV."], "on_the_method": {"caveats": ["An edge lies between the mesh's points, where the correction is interpolated. The numerical error is about ±0.06 eV, mostly from the basis."], "uncertainty_of_the_calculation": {"band gap": "0.06 eV"}}}, "run_times": {"this_calculation": ["G₀W₀@PBE quasiparticle energies with their ground state, 3 runs (10 atoms): from 2.8 min (4 k-points, 2,010 bands, 260 eV screening cutoff) to 10 min (72 k-points, 510 bands, 100 eV screening cutoff) on 16 vCPUs, summing to 16 min.", "G₀W₀@PBE quasiparticle energies with their ground state, 3 runs (10 atoms, 4 k-points): from 18 s (510 bands, 100 eV screening cutoff) to 1.8 min (1,036 bands, 165 eV screening cutoff) on 4 vCPUs (AMD EPYC), summing to 2.6 min.", "r²SCAN single point with band energies, 2 runs (10 atoms, 108 k-points): 6 s (bands at 3 k-points) and 12 s (bands at 35 k-points) on 4 vCPUs.", "r²SCAN+SOC single point with band energies (10 atoms, 72 k-points, with a search for the band edges over many further k-points): 2.8 min on 16 vCPUs (Intel Xeon).", "Together these used 5.2 vCPU-hours."]}}